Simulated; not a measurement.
{"formula": "Pb5ZrTi4O15", "space_group": "Cmm2", "property": "orbital make-up of the electronic states", "method": {"name": "r²SCAN, with Löwdin's projections of the states", "program": "our DFT code", "known_error": "In our tests on 61 crystals, our DFT code and VASP agreed within 0.05 eV on a centre and 1 point on a share nine times in ten, but another choice of orbitals often changes a share by 10 to 60% of itself, and typically moves a centre by 0.1 eV, or by 0.3 for an early metal's d and 0.7 for a metal's p."}, "notes": ["Our DFT code projects the states on free atoms' orbitals, made orthogonal by Löwdin's method, and our own script averages over energy, so counts and shares are approximate.", "A shell's centre is the mean energy of the middle 80% of its filled states, over all its element's atoms, and its marks are the means around their 10% and 90% points. Its count includes its share of the bonds, so a formally empty shell has one too.", "What a shell has below the lowest energy that is counted, as in the 2s bands of N, O and F, is left out, so its count can be short.", "Energies are from the valence-band top, and states are counted down to −12 eV, or −17 for Pb 6s. A shell may have gaps between its marks, so its centre is a mean and needn't be a level. Weight in a distant band can pull a mark far out, and the centre too.", "The shares of the highest filled and the lowest empty state are means over any states that are degenerate with them. Those within 0.3 eV can differ, since a flatter band nearby can outweigh that state.", "The rest of the states lies in shells that aren't named, such as most elements' outer s, or in no orbital, as between the atoms. Most metals' empty p shells aren't projected on, so their neighbours' counts and shares take in part of that weight.", "These states are calculated without spin–orbit coupling, which would split Pb 6p.", "The remaining notes are on the crystal's structure and ground state.", "The gap in r²SCAN is typically 20 to 30% too narrow, by our tests."], "values": {"filled_shells": {"Pb 6s": {"electrons_per_atom": 1.8, "centre_eV": -5.63, "lower_mark_eV": -7.5, "upper_mark_eV": -0.9}, "Pb 6p": {"electrons_per_atom": 0.9, "centre_eV": -3.49, "lower_mark_eV": -4.8, "upper_mark_eV": -1.3}, "Zr 4d": {"electrons_per_atom": 1.8, "centre_eV": -3.7, "lower_mark_eV": -5.9, "upper_mark_eV": -1.8}, "Ti 3d": {"electrons_per_atom": 2.0, "centre_eV": -3.54, "lower_mark_eV": -5.2, "upper_mark_eV": -1.9}, "O 2p": {"electrons_per_atom": 4.9, "centre_eV": -2.77, "lower_mark_eV": -4.8, "upper_mark_eV": -1.2}}, "shares_within_0.3_eV_of_the_valence_band_top_percent": {"O 2p": 66, "Pb 6s": 26, "Pb 6p": 5, "Ti 3d": 1, "the rest": 1}, "shares_within_0.3_eV_of_the_conduction_band_bottom_percent": {"Ti 3d": 91, "O 2p": 3, "Zr 4d": 3, "Pb 6p": 2, "the rest": 1}, "shares_of_the_highest_filled_state_percent": {"O 2p": 69, "Pb 6s": 26, "Pb 6p": 4, "Ti 3d": 1, "the rest": 1}, "shares_of_the_lowest_empty_state_percent": {"Ti 3d": 93, "Zr 4d": 4, "Pb 6p": 2, "the rest": 1}}, "structure": {"cell": {"a": 5.527, "b": 27.648, "c": 4.378}, "sites": [["Pb", "2a", 0, 0, 0], ["Pb", "4e", 0, 0.2004, -0.0058], ["Pb", "4e", 0, 0.3974, 0.9962], ["Zr", "2b", 0, 0.5, 0.4432], ["Ti", "4e", 0, 0.1026, 0.4478], ["Ti", "4e", 0, 0.2991, 0.4461], ["O", "2b", 0, 0.5, 0.8927], ["O", "4c", 0.25, 0.25, 0.3508], ["O", "4e", 0, 0.103, 0.8462], ["O", "4e", 0, 0.2997, 0.8445], ["O", "8f", 0.2403, 0.0529, 0.3519], ["O", "8f", 0.2484, 0.3485, 0.3479]], "relaxed_in": "r²SCAN", "starting_structure": "a calculated one from the Materials Project"}, "ground_state": {"method": "r²SCAN", "program": "our DFT code", "energy_above_hull_meV_per_atom": 10, "magnetic_order": "none"}, "run_times": {"this_property": ["Our DFT code, r²SCAN single point with density of states (25 atoms, 150 k-points, 1,300-point k-mesh for the density of states): 1.8 min on 16 vCPUs (AMD EPYC)."]}}